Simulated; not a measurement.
{"formula": "Ta3MnB7", "space_group": "Cmcm", "property": "electric field gradients and quadrupole couplings", "method": {"name": "r²SCAN", "program": "dft", "known_error": "In our tests on 74 crystals, 83 quadrupole couplings of various elements lay typically 10% from the measured ones, and within 25% four times in five, though small ones can be far off."}, "notes": ["The gradients are for atoms at rest. Vzz is the tensor's principal value of largest size. A coupling is the size of eQVzz/h, for the isotope's tabulated quadrupole moment Q (Stone, IAEA, INDC(NDS)-0833, 2021). A site's number counts its element's sites in the structure's order.", "Spin–orbit coupling is left out, which can move the gradients at and beside Ta. In our tests it moved some heavy elements' by next to nothing, and Bi's in Bi₂Se₃ by over half."], "caution": "Some of these results are doubtful; see the notes after them.", "values": {"sites": {"Ta1": {"Vzz_1e21_V_per_m2": 8.17, "asymmetry": 0.45, "isotope": "181Ta", "quadrupole_coupling_size_MHz": 626, "highest_NQR_line_MHz": 131}, "Ta2": {"Vzz_1e21_V_per_m2": -5.82, "asymmetry": 0.47, "isotope": "181Ta", "quadrupole_coupling_size_MHz": 446, "highest_NQR_line_MHz": 93.4}, "Mn": {"Vzz_1e21_V_per_m2": 2.88, "asymmetry": 0.12, "isotope": "55Mn", "quadrupole_coupling_size_MHz": 23.0, "highest_NQR_line_MHz": 6.88}, "B1": {"Vzz_1e21_V_per_m2": 0.23, "asymmetry": 0.14, "Vzz_axis": "along b", "isotope": "11B", "quadrupole_coupling_size_MHz": 0.227, "highest_NQR_line_MHz": 0.114}, "B2": {"Vzz_1e21_V_per_m2": -0.53, "asymmetry": 0.1, "Vzz_axis": "at 17° to its shortest bond (to B)", "isotope": "11B", "quadrupole_coupling_size_MHz": 0.518, "highest_NQR_line_MHz": 0.259}, "B3": {"Vzz_1e21_V_per_m2": -0.38, "asymmetry": 0.17, "Vzz_axis": "towards a neighbouring B", "isotope": "11B", "quadrupole_coupling_size_MHz": 0.372, "highest_NQR_line_MHz": 0.187}, "B4": {"Vzz_1e21_V_per_m2": 0.37, "asymmetry": 0.83, "Vzz_axis": "at 77° to its shortest bond (to B)", "isotope": "11B", "quadrupole_coupling_size_MHz": 0.363, "highest_NQR_line_MHz": 0.202}}}, "structure": {"cell": {"a": 3.175, "b": 14.198, "c": 8.766}, "sites": [["Ta", "4c", 0, 0.2494, 0.25], ["Ta", "8f", 0, 0.1066, 0.5535], ["Mn", "4c", 0, 0.0483, 0.25], ["B", "4c", 0, 0.4324, 0.25], ["B", "8f", 0, 0.2728, 0.5336], ["B", "8f", 0, 0.3681, 0.6518], ["B", "8f", 0, 0.4854, 0.5947]], "relaxed_in": "r²SCAN", "starting_structure": "a calculated one from the Alexandria database"}, "ground_state": {"method": "r²SCAN", "program": "dft", "energy_above_hull_meV_per_atom": 56, "magnetic_order": "none"}, "notes_on_the_results": {"notes": ["By Löwdin's projections, B2's p orbital along the axis of Vzz holds 0.89 electrons, and the two across it 0.87 each on average; B3's p orbital along the axis of Vzz holds 0.88 electrons, and the two across it 0.89 each on average; B4's p orbital along the axis of Vzz holds 0.84 electrons, and the two across it 0.90 each on average. These counts move charge from anions to cations, so they compare only between sites with like neighbours, and to about 0.03 electron. In our tests an imbalance of under 0.2 electron followed the gradient poorly.", "At Ta1, Ta2 and Mn, a coarser mesh of k-points may change the gradient by up to a quarter, or by 0.04 × 10²¹ V/m² where it is small.", "Where the asymmetry is near 1, Vzz's sign and axis say little."]}, "run_times": {"this_property": ["r²SCAN single point with electric field gradients, 2 runs (22 atoms): 12 s (540 k-points) and 18 s (1,120 k-points) on 16 vCPUs (AMD EPYC).", "r²SCAN single point (22 atoms, 540 k-points): 17 s on 16 vCPUs (AMD EPYC).", "Together these used 13 vCPU-minutes."]}}